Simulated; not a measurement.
{"formula": "RbFe(HPO3)2", "space_group": "P6_3mc", "property": "altermagnetism and spin splitting", "method": {"name": "r²SCAN+U (U = 2.5 eV on Fe)", "program": "dft", "known_error": "Its classing of a given order agreed with a second analysis for all 137 antiferromagnets in our tests, so it is as sure as the calculated order and structure."}, "notes": ["These values belong to the calculated collinear order, which may well not be the real one, and another order would have others.", "The remaining notes are on the crystal's structure and ground state.", "In our tests on oxides, the gap in r²SCAN with a U missed measured ones by 0.5 eV on average, and was about as often too wide as too narrow.", "r²SCAN+U can choose the wrong magnetic order, or give one to a crystal that really has none."], "values": {"is_altermagnet": false, "largest_spin_moment_within_a_sphere_μB": 4.1, "best_other_order_less_best_altermagnet_meV_per_magnetic_atom": -9.4}, "structure": {"cell": {"a": 5.357, "c": 12.729}, "sites": [["Rb", "2b", "1/3", "2/3", 0], ["Fe", "2b", "1/3", "2/3", 0.2948], ["H", "2a", 0, 0, 0.24], ["H", "2b", "1/3", "2/3", 0.5602], ["P", "2a", 0, 0, 0.3492], ["P", "2b", "1/3", "2/3", 0.6705], ["O", "6c", 0.1569, 0.8431, 0.3875], ["O", "6c", 0.4917, 0.5083, 0.7016]], "relaxed_in": "r²SCAN+U (U = 2.5 eV on Fe)", "starting_structure": "a calculated one from the Materials Cloud three-dimensional crystals database, as copied in the data set Massive Atomic Diversity"}, "ground_state": {"method": "r²SCAN+U", "program": "dft", "energy_above_hull_meV_per_atom": 26, "magnetic_order": "antiferromagnetic"}, "notes_on_the_results": {"notes": ["In the calculated order, spins are opposed in 2/3 of the Fe–Fe pairs at 5.36 Å and in 1/3 at 7.08 Å. The real crystal's pattern can be another.", "It isn't an altermagnet, since a translation takes one spin's atoms to the other's, which makes the two spins' bands the same at every k-point. Of the orders that were searched, the best altermagnet lies 9.4 meV per Fe higher. That compares the best order of each sort on the structure and k-points of the search's rougher runs, and so leaves out what each gains by relaxing."]}}